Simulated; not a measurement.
{"formula": "CeMg2Si2", "space_group": "P4/mmm", "property": "relaxed structure and formation energy", "method": {"name": "r²SCAN", "program": "dft", "known_error": "On alloys and other crystals with few anions or none in our tests, it missed measured formation enthalpies by 0.05 eV per atom and volumes by 1.5% on average."}, "notes": ["A learned potential took the relaxation's first steps, and DFT finished it. No distortion of lower symmetry was looked for, except any that an order of spins or orbitals brings, so the crystal may be unstable against one.", "The hull is built from a list of measured and predicted phases of these elements, in the same method. Most of those were relaxed by a learned potential and then loosely by DFT, which in a few left the potential's cell as it was.", "The states at the Fermi level are averaged over about 0.1 eV.", "The formation energy is relative to fcc Ce, hcp Mg and diamond Si.", "Our list of phases has no other structure of this formula, so none was compared.", "r²SCAN leaves the 4f electron of trivalent Ce at the Fermi level, which can make an insulator a metal. A partly filled 4f shell has several states in r²SCAN, and a calculation can end in one that is up to 0.1 eV per atom above the lowest.", "r²SCAN can give a metal moments that are too large, or that the real one lacks, and can choose the wrong order.", "The moment on Ce is the spin alone, without the orbital moment, which opposes the spin and is usually larger."], "structure": {"cell": {"a": 4.237, "c": 5.83}, "sites": [["Ce", "1a", 0, 0, 0], ["Mg", "2e", 0, 0.5, 0.5], ["Si", "2h", 0.5, 0.5, 0.197]], "relaxed_in": "r²SCAN", "before_relaxation": {"source": "a calculated one from the Materials Project", "space_group": "P4/mmm", "cell": {"a": 4.24, "c": 5.822}, "sites": [["Ce", "1a", 0, 0, 0], ["Mg", "2e", 0, 0.5, 0.5], ["Si", "2h", 0.5, 0.5, 0.1972]]}}, "values": {"formation_energy_eV_per_atom": -0.485, "energy_above_hull_meV_per_atom": 0, "cohesive_energy_eV_per_atom": 3.83, "band_gap_eV": 0.0, "states_at_fermi_level_per_eV_per_atom": 0.51, "unenhanced_sommerfeld_coefficient_mJ_per_K2_per_mol_of_atoms": 1.21, "density_g_per_cm3": 3.89, "volume_Å3_per_atom": 20.93, "magnetic_order": "antiferromagnetic", "kind_of_order_is_decided_in_this_method": true, "net_moment_μB_per_formula_unit": 0.0, "dimensions_of_bonding": 3, "is_polar": false, "nearest_neighbours_Å": {"Si–Si": 2.3, "Mg–Si": 2.76, "Ce–Si": 3.21}, "neighbours": {"Ce": "8 Si at 3.21 Å and 8 Mg at 3.60 Å", "Mg": "4 Si at 2.76 Å, 4 Mg at 3.00 Å and 4 Ce at 3.60 Å", "Si": "1 Si at 2.30 Å, 4 Mg at 2.76 Å and 4 Ce at 3.21 Å"}, "lowest_mixture_of_other_formulas": [{"formula": "Ce4Mg7Si6", "space_group": "C2/m", "share_of_atoms": 0.486, "formation_energy_eV_per_atom": -0.48, "structure_is_by_analogy": true}, {"formula": "CeMgSi2", "space_group": "I4_1/amd", "share_of_atoms": 0.343, "formation_energy_eV_per_atom": -0.582, "structure_is_from": "the Materials Project"}, {"formula": "Mg2Si", "space_group": "Fm-3m", "share_of_atoms": 0.171, "formation_energy_eV_per_atom": -0.204, "structure_is_from": "the Materials Project"}], "energy_above_that_mixture_meV_per_atom": -17}, "measured": ["Measured: volume 20.83 Å³/atom (diffraction)."], "notes_on_the_results": {"notes": ["The relaxed crystal is itself among the listed phases, one from the Materials Project, and the Materials Project or the COD lists a sample in its space group."]}, "run_times": {"relaxation_and_ground_state": ["r²SCAN single point, 10 runs: from 8 s (5 atoms, 567 k-points, light settings) to 43 s (5 atoms, 768 k-points, spin-polarised) on 4 vCPUs (AMD EPYC), summing to 4.1 min.", "r²SCAN single point, 4 runs (10 atoms, spin-polarised): from 12 s (250 k-points, light settings) to 23 s (432 k-points) on 16 vCPUs (AMD EPYC), summing to 68 s.", "r²SCAN relaxation (5 atoms, 392 k-points, spin-polarised, 6 steps): 60 s on 4 vCPUs (AMD EPYC).", "r²SCAN relaxation (10 atoms, 225 k-points, spin-polarised, 4 steps): 36 s on 16 vCPUs (AMD EPYC).", "r²SCAN single point with band energies (10 atoms, 432 k-points, bands at 188 k-points, spin-polarised): 31 s on 16 vCPUs (AMD EPYC).", "Together these used 56 vCPU-minutes."]}}